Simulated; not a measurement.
{"series": "A molecule breaks one of a surface atom's bonds (the etchant: Cl₂; the proton's relay: none; the atom's end groups: Cl₂; the atom's bonds to the solid: 2; the earlier steps: 1 × HCl; the kind of bond: one to the solid)", "what_changes": "the surface and its site, and where an atom has unlike bonds the one that breaks", "about": "These values are gathered from the members' own records, and the series may have further members that aren't given here. A pair of members is compared in the methods that have both. The methods disagree on it if two put it in opposite orders, each by more than any stated margin, and it's otherwise too close to tell if one is within that margin. Signs are counted likewise. A percentage is null where the mean size is within the margin. Agreement between methods doesn't show that they're right.", "quantities": [{"quantity": "the reaction energy, in eV", "methods_and_checks": ["Plane-wave PAW DFT on slabs in the DFT code, with no zero-point terms. A learned potential proposed the structures, r²SCAN+rVV10 converged them, and any other method is a single point on those. Where 17 saddles from the same search were set against experiments, mostly for small molecules on silicon and metals, r²SCAN+rVV10's energy from the gas was off by 0.38 eV on average (70% of their mean size), and too low in 16. Against seven measured activation energies of eliminations from silanes, halodisilanes and germanes in the gas, r²SCAN+rVV10 with zero-point terms was off by 0.18 eV on average (8%), and missed our mark on the changes between like reactions (0.28 eV off, or about 100% of their mean size). On those molecules ωB97M-V (7%) and CCSD(T) (5%) met our marks. The highest step of one atom's removal didn't predict the measured activation energies of eight whole etches of Si and SiO₂, and missed our mark. Three of those, all by halogens or their atoms, had a stage for which no path to a stable product was found, and the other five were off by 0.8 eV on average (about 80%). RPBE has no dispersion term, so can put a state that dispersion binds, as it does a large adsorbed molecule, far too high. The methods' agreement is therefore also counted without it."], "members": [{"member": "Ge(110), with one H on each top Ge atom; site 1; (*Ge)(*GeH)GeCl₂; bond to *Ge (a back bond)", "note": "Its own record lists a doubt. A search for the etchant's first reaction there has a record of its own. Earlier steps pressed their atoms into a tight place, and the value includes the relief of any strain there.", "r²SCAN+rVV10": -3.54, "HSE06-D3(BJ)": -3.38, "rev-vdW-DF2": -3.28, "RPBE": -3.12, "ωB97M-V": -3.61}, {"member": "Si(100)-(2×1), with one H on each dimer atom; site 1; (*Si)₂SiCl₂; bond to *Si (a back bond)", "note": "Its own record lists a doubt. A search for the etchant's first reaction there has a record of its own. It's to the lowest product found. The first search's product gives -2.18 eV in r²SCAN+rVV10.", "r²SCAN+rVV10": -2.53, "HSE06-D3(BJ)": -2.45, "rev-vdW-DF2": -2.31, "RPBE": -1.46, "ωB97M-V": -2.68}, {"member": "Si(111), with one H on each top Si atom; site 1; (*Si)₂SiCl₂; bond to *Si (a back bond)", "note": "Its own record lists a doubt. A search for the etchant's first reaction there has a record of its own. It's to the lowest product found.", "r²SCAN+rVV10": -2.08, "HSE06-D3(BJ)": -1.94, "rev-vdW-DF2": -1.87, "RPBE": -1.18, "ωB97M-V": -2.15}], "agreement": {"margin": 0.03, "all methods but RPBE": {"on_each_member's_sign": {"agree": 3, "disagree": 0}, "on_each_pair's_order": {"agree": 3, "disagree": 0}}, "all methods": {"on_each_member's_sign": {"agree": 3, "disagree": 0}, "on_each_pair's_order": {"agree": 3, "disagree": 0}}, "HSE06-D3(BJ) against r²SCAN+rVV10": {"on_each_member's_sign": {"agree": 3, "disagree": 0}, "on_each_pair's_order": {"agree": 3, "disagree": 0}, "mean_difference": 0.127, "mean_absolute_difference_as_percent_of_the_mean_size": 4.7, "mean_absolute_difference_in_changes_between_members_as_percent_of_their_mean_size": 5.5}, "rev-vdW-DF2 against r²SCAN+rVV10": {"on_each_member's_sign": {"agree": 3, "disagree": 0}, "on_each_pair's_order": {"agree": 3, "disagree": 0}, "mean_difference": 0.23, "mean_absolute_difference_as_percent_of_the_mean_size": 8.5, "mean_absolute_difference_in_changes_between_members_as_percent_of_their_mean_size": 3.4}, "ωB97M-V against r²SCAN+rVV10": {"on_each_member's_sign": {"agree": 3, "disagree": 0}, "on_each_pair's_order": {"agree": 3, "disagree": 0}, "mean_difference": -0.0967, "mean_absolute_difference_as_percent_of_the_mean_size": 3.6, "mean_absolute_difference_in_changes_between_members_as_percent_of_their_mean_size": 5.5}, "RPBE against r²SCAN+rVV10": {"on_each_member's_sign": {"agree": 3, "disagree": 0}, "on_each_pair's_order": {"agree": 3, "disagree": 0}, "mean_difference": 0.797, "mean_absolute_difference_as_percent_of_the_mean_size": 29.3, "mean_absolute_difference_in_changes_between_members_as_percent_of_their_mean_size": 44.5}}}, {"quantity": "the adsorption energy, in eV", "methods_and_checks": ["Plane-wave PAW DFT on slabs in the DFT code, with no zero-point terms. A learned potential proposed the structures, r²SCAN+rVV10 converged them, and any other method is a single point on those. Where 17 saddles from the same search were set against experiments, mostly for small molecules on silicon and metals, r²SCAN+rVV10's energy from the gas was off by 0.38 eV on average (70% of their mean size), and too low in 16. Against seven measured activation energies of eliminations from silanes, halodisilanes and germanes in the gas, r²SCAN+rVV10 with zero-point terms was off by 0.18 eV on average (8%), and missed our mark on the changes between like reactions (0.28 eV off, or about 100% of their mean size). On those molecules ωB97M-V (7%) and CCSD(T) (5%) met our marks. The highest step of one atom's removal didn't predict the measured activation energies of eight whole etches of Si and SiO₂, and missed our mark. Three of those, all by halogens or their atoms, had a stage for which no path to a stable product was found, and the other five were off by 0.8 eV on average (about 80%). RPBE has no dispersion term, so can put a state that dispersion binds, as it does a large adsorbed molecule, far too high. The methods' agreement is therefore also counted without it."], "members": [{"member": "Si(100)-(2×1), with one H on each dimer atom; site 1; (*Si)₂SiCl₂; bond to *Si (a back bond)", "note": "Its own record lists a doubt. A search for the etchant's first reaction there has a record of its own.", "r²SCAN+rVV10": -0.28, "HSE06-D3(BJ)": -0.31, "rev-vdW-DF2": -0.29, "RPBE": 0.14, "ωB97M-V": -0.24}, {"member": "Si(111), with one H on each top Si atom; site 1; (*Si)₂SiCl₂; bond to *Si (a back bond)", "note": "Its own record lists a doubt. A search for the etchant's first reaction there has a record of its own. In its product one of the etchant's halogens bridges two atoms.", "r²SCAN+rVV10": -0.24, "HSE06-D3(BJ)": -0.27, "rev-vdW-DF2": -0.26, "RPBE": 0.17, "ωB97M-V": -0.2}], "agreement": {"margin": 0.03, "all methods but RPBE": {"on_each_member's_sign": {"agree": 2, "disagree": 0}, "on_each_pair's_order": {"agree": 0, "disagree": 0, "too_close_to_tell": 1}}, "all methods": {"on_each_member's_sign": {"agree": 0, "disagree": 2}, "on_each_pair's_order": {"agree": 0, "disagree": 0, "too_close_to_tell": 1}}, "HSE06-D3(BJ) against r²SCAN+rVV10": {"on_each_member's_sign": {"agree": 2, "disagree": 0}, "on_each_pair's_order": {"agree": 1, "disagree": 0}, "mean_difference": -0.03, "mean_absolute_difference_as_percent_of_the_mean_size": 11.5, "mean_absolute_difference_in_changes_between_members_as_percent_of_their_mean_size": 0.0}, "rev-vdW-DF2 against r²SCAN+rVV10": {"on_each_member's_sign": {"agree": 2, "disagree": 0}, "on_each_pair's_order": {"agree": 0, "disagree": 0, "too_close_to_tell": 1}, "mean_difference": -0.015, "mean_absolute_difference_as_percent_of_the_mean_size": 5.8, "mean_absolute_difference_in_changes_between_members_as_percent_of_their_mean_size": 25.0}, "ωB97M-V against r²SCAN+rVV10": {"on_each_member's_sign": {"agree": 2, "disagree": 0}, "on_each_pair's_order": {"agree": 1, "disagree": 0}, "mean_difference": 0.04, "mean_absolute_difference_as_percent_of_the_mean_size": 15.4, "mean_absolute_difference_in_changes_between_members_as_percent_of_their_mean_size": 0.0}, "RPBE against r²SCAN+rVV10": {"on_each_member's_sign": {"agree": 0, "disagree": 2}, "on_each_pair's_order": {"agree": 0, "disagree": 0, "too_close_to_tell": 1}, "mean_difference": 0.415, "mean_absolute_difference_as_percent_of_the_mean_size": 159.6, "mean_absolute_difference_in_changes_between_members_as_percent_of_their_mean_size": 25.0}}}]}